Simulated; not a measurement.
{"formula": "Hf7ZrO16", "space_group": "P1", "property": "surface energy and band edges", "of": {"face": "(0 1 0)", "terminations": ["half a plane of O, with 2 O at 0.83 Å, O at 1.19 Å, Hf at 1.61 Å and Hf at 1.71 Å beneath it as cut", "half a plane of O, with O at 0.27 Å, O at 0.39 Å, O at 0.51 Å, HfO at 1.05 Å, Hf at 1.15 Å and Zr at 1.24 Å beneath it as cut"]}, "method": {"name": "r²SCAN on a slab", "program": "dft"}, "notes": ["The cut leaves half of one plane on each side, and a face that ends in a whole plane can have very different values.", "The cut breaks 14.3 Hf–O (2.03 to 2.24 Å) and 2.2 Zr–O (2.13 Å) bonds per nm², for the two new faces together.", "The slab's two sides differ, so its energy and stress are their means, and any pair of numbers is in the order of the terminations.", "The slab is bare and stoichiometric. A learned potential (PET-OMat) chose its cut.", "The values leave out spin–orbit coupling.", "The remaining notes are on the crystal's structure and ground state.", "The gap in r²SCAN is typically 20 to 30% too narrow, by our tests."], "caution": "Some of these results are doubtful; see the notes after them.", "values": {"mean_surface_energy_J_per_m2": null, "ionisation_energy_eV": null, "electron_affinity_eV": null}, "structure": {"cell": {"a": 7.137, "b": 7.146, "c": 7.276, "alpha": 119.25, "beta": 119.16, "gamma": 90.33}, "sites": [["Hf", "1a", 0, 0, 0], ["Hf", "1a", 0.0167, 0.0165, 0.4999], ["Hf", "1a", 0.0326, 0.5323, 0.5653], ["Hf", "1a", 0.0493, 0.5493, 0.065], ["Hf", "1a", 0.4997, 0.4991, 0.0001], ["Hf", "1a", 0.5324, 0.0313, 0.5646], ["Hf", "1a", 0.5497, 0.0486, 0.0646], ["Zr", "1a", 0.5174, 0.5161, 0.5013], ["O", "1a", 0.0004, 0.8604, 0.6645], ["O", "1a", 0.1216, 0.3709, 0.7642], ["O", "1a", 0.1782, 0.928, 0.3012], ["O", "1a", 0.1861, 0.5481, 0.398], ["O", "1a", 0.3207, 0.1787, 0.1639], ["O", "1a", 0.3693, 0.7268, 0.8975], ["O", "1a", 0.389, 0.1384, 0.8005], ["O", "1a", 0.4096, 0.6602, 0.2634], ["O", "1a", 0.5011, 0.359, 0.6654], ["O", "1a", 0.6224, 0.8726, 0.7653], ["O", "1a", 0.6784, 0.4272, 0.2992], ["O", "1a", 0.6877, 0.0481, 0.3991], ["O", "1a", 0.8202, 0.6811, 0.1643], ["O", "1a", 0.8688, 0.2279, 0.8988], ["O", "1a", 0.8918, 0.6402, 0.802], ["O", "1a", 0.9104, 0.1598, 0.2646]], "relaxed_in": "r²SCAN", "starting_structure": "an ordered model of a disordered alloy, made by putting other elements into a structure from the Materials Project or the Crystallography Open Database and relaxing it with the learned potential PET-OMat", "slab": {"atoms": 144, "thickness_A": 17.7, "surface_cell": {"a": 7.28, "b": 12.47, "gamma": 88.5}}}, "ground_state": {"method": "r²SCAN", "program": "dft", "energy_above_hull_meV_per_atom": 20, "magnetic_order": "none"}, "notes_on_the_results": {"notes": ["As cut, the slab has an electric field inside, from a polar cut or from charge that passes between its sides, and it wasn't relaxed. Another termination of this face needn't have one. Such a field tilts a slab's levels, and makes its energy depend on its thickness. So its figures are unreliable, and none is given as a value."], "on_the_method": {"known_error": "None applies, since it gives no value."}}, "run_times": {"this_property": ["The learned potential PET-OMat, first guess at the structure, which DFT may not use (24 atoms): 11 s on 4 vCPUs (Intel Xeon).", "The learned potential PET-OMat, screening and relaxations of candidate slabs, 6 runs (at most 128 atoms): from 76 s (1 face) to 4.9 min (13 faces) on 16 vCPUs, summing to 19 min.", "r²SCAN single point, 49 runs: from 21 s (96 atoms, 2 k-points, cell with vacuum) to 22 min (144 atoms, 40 k-points, cell with vacuum) on 16 vCPUs (AMD EPYC), summing to 3.9 h.", "r²SCAN single point, 8 runs: from 21 s to 46 s (both of those: 24 atoms, 45 k-points) on 4 vCPUs (AMD EPYC), summing to 4.4 min.", "r²SCAN relaxation in a fixed cell, 8 runs (cell with vacuum): from 30 s (48 atoms, 9 k-points, 5 steps) to 6.1 min (144 atoms, 6 k-points, 8 steps) on 16 vCPUs (AMD EPYC), summing to 16 min.", "r²SCAN single point with band energies, 4 runs (cell with vacuum): from 83 s (72 atoms, 9 k-points, bands at 20 k-points) to 6.4 min (144 atoms, 6 k-points, bands at 17 k-points) on 16 vCPUs (AMD EPYC), summing to 14 min.", "r²SCAN single point with band energies (24 atoms, 3×3×3 k-mesh, bands at 1 k-point): 26 s on 4 vCPUs (AMD EPYC).", "HSE06 single point with band energies (24 atoms, 3×3×3 k-mesh, bands at 3 k-points): 58 s on 16 vCPUs (AMD EPYC).", "HSE06 single point, 3 runs (cell with vacuum): from 12 min (48 atoms, 4 k-points) to 97 min (96 atoms, 2 k-points) on 16 vCPUs (AMD EPYC), summing to 2.0 h.", "HSE06 single point, unfinished (72 atoms, 4 k-points, cell with vacuum): 5.0 h on 16 vCPUs (AMD EPYC).", "Together these used 190 vCPU-hours.", "These runs were for 15 cuts of its faces together."]}}